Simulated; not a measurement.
{"formula": "MnGa2O4", "space_group": "Fd-3m", "property": "surface energy and band edges", "of": {"face": "(1 1 0)", "termination": "half a plane of Ga, with O at 0.17 Å beneath it as cut"}, "method": {"name": "r²SCAN+U (U = 1.7 eV on Mn) on a slab, with HSE06 for the band edges that are marked so", "program": "dft", "known_error": "Magnets with a gap are untested, and on ten faces of other crystals ionisation energies were on average 0.8 eV too low in r²SCAN and 0.4 eV off in HSE06, and up to 1.7 and 1.1 too low. No slab in those tests had a U."}, "notes": ["The slab was started in the crystal's magnetic order, and no other was tried at the face.", "The band edges are the crystal's own, and leave out the face's states in the gap.", "The moments are sizes, for each element's outermost atoms, however deep those lie. Each is within a sphere whose radius is about 0.4 of its atom's shortest bond, so a change in that bond at the face changes the value by that alone.", "The cut leaves half of one plane on each side, and a face that ends in a whole plane can have very different values.", "The cut breaks 11.9 Ga–O (2.00 Å) and 7.9 Mn–O (2.04 Å) bonds per nm², for the two new faces together.", "With a U, the d or f electrons at a face may have several states, and no other was sought.", "The slab is bare and stoichiometric. A learned potential (PET-OMat) chose its cut and starting positions, from which r²SCAN+U relaxed it, with its middle held. A reconstruction may have been missed.", "The remaining notes are on the crystal's structure and ground state.", "In our tests on oxides of divalent Mn or Ni, the gap in r²SCAN with a U was mostly too narrow, by up to 1.8 eV.", "r²SCAN+U can choose the wrong magnetic order, or give one to a crystal that really has none."], "caution": "Some of these results are doubtful; see the notes after them.", "values": {"surface_energy_J_per_m2": 2.02, "ionisation_energy_eV": 6.05, "electron_affinity_eV": 3.77, "ionisation_energy_hse06_eV": 6.61, "electron_affinity_hse06_eV": 3.41, "gap_at_face_eV": 0.65, "filled_surface_states_above_valence_top_eV": 1.09, "empty_surface_states_below_conduction_bottom_eV": 0.54, "tensile_surface_stress_averaged_over_directions_N_per_m": 2.2, "outer_atoms_move_out_from_slab_middle_A": {"Ga": -0.05}, "moment_within_spheres_of_topmost_atoms_μB": {"Mn": 4.05}, "their_moment_within_spheres_in_the_crystal_μB": {"Mn": 4.05}}, "structure": {"origin_choice": 2, "cell": {"a": 8.454}, "sites": [["Mn", "8a", 0.125, 0.125, 0.125], ["Ga", "16d", 0.5, 0.5, 0.5], ["O", "32e", 0.2642, 0.2642, 0.2642]], "relaxed_in": "r²SCAN+U (U = 1.7 eV on Mn)", "starting_structure": "a calculated one from the Open Quantum Materials Database", "slab": {"atoms": 84, "thickness_A": 17.9, "surface_cell": {"a": 5.98, "b": 8.45, "gamma": 90.0}}}, "ground_state": {"method": "r²SCAN+U", "program": "dft", "energy_above_hull_meV_per_atom": 0, "magnetic_order": "antiferromagnetic"}, "notes_on_the_results": {"notes": ["Relaxing forms new Mn–O bonds of 2.19 Å in place of severed ones.", "It moves O atoms by up to 1.9 Å, so the values are of a face that has rearranged, and may no longer end as it was cut.", "Another cut of this face, which the learned potential puts about as low or lower, wasn't calculated to the end or failed a check."]}, "run_times": {"this_property": ["The learned potential PET-OMat, first guess at the structure, which DFT may not use (14 atoms): 10 s on 4 vCPUs (AMD EPYC).", "The learned potential PET-OMat, screening and relaxations of candidate slabs, 4 runs (at most 96 atoms): from 69 s (1 face) to 5.7 min (7 faces) on 16 vCPUs, summing to 11 min.", "r²SCAN+U relaxation in a fixed cell, 6 runs (spin-polarised, cell with vacuum): from 44 s (56 atoms, 6 k-points, 5 steps) to 7.9 min (140 atoms, 12 k-points, 6 steps) on 16 vCPUs (AMD EPYC), summing to 18 min.", "r²SCAN+U single point, 21 runs (spin-polarised): from 27 s (56 atoms, 6 k-points, cell with vacuum) to 26 min (84 atoms, 70 k-points, cell with vacuum) on 16 vCPUs (AMD EPYC), summing to 91 min.", "r²SCAN+U single point, 5 runs (spin-polarised): from 22 s (14 atoms, 80 k-points) to 58 s (14 atoms, 240 k-points) on 4 vCPUs (AMD EPYC), summing to 2.8 min.", "r²SCAN+U single point with band energies, 3 runs (spin-polarised, cell with vacuum): from 3.9 min (84 atoms, 20 k-points, bands at 22 k-points) to 11 min (140 atoms, 15 k-points, bands at 18 k-points) on 16 vCPUs (AMD EPYC), summing to 21 min.", "r²SCAN+U single point with band energies (14 atoms, 4×4×4 k-mesh, bands at 1 k-point, spin-polarised): 11 s on 4 vCPUs (AMD EPYC).", "HSE06 single point with band energies (14 atoms, 4×4×4 k-mesh, bands at 1 k-point, spin-polarised): 34 s on 16 vCPUs (AMD EPYC).", "HSE06 single point, 3 runs (spin-polarised, cell with vacuum): from 3.4 min (56 atoms, 6 k-points) to 12 min (84 atoms, 6 k-points) on 16 vCPUs (AMD EPYC), summing to 19 min.", "Together these used 43 vCPU-hours.", "These runs were for 7 cuts of its faces together."]}}